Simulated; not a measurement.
{"formula": "LiAgCuBr4", "space_group": "Imma", "property": "relaxed structure and formation energy", "method": {"name": "r²SCAN+U+rVV10 (U = 3 eV on Cu)", "program": "dft", "known_error": "On oxides, oxysalts and halides of mono- and divalent Cu in our tests, each left out of the fit of its elements' energies, it missed measured formation enthalpies by 0.02 eV per atom on average. Its competing phases and elements may have used any of our builds. Put on one zero, their energies agreed within 0.13 meV per atom in nine of ten, but about one magnetic run in fifty ended in another state."}, "notes": ["A learned potential took the relaxation's first steps, and DFT finished it. No distortion of lower symmetry was looked for, except any that an order of spins or orbitals brings, so the crystal may be unstable against one.", "The hull is built from a list of measured and predicted phases of these elements, in the same method. Most of those were relaxed by a learned potential and then loosely by DFT, which in a few left the potential's cell as it was.", "The energies of the metals with a U, and of O₂, F₂ and Cl₂, each have a shift that is fitted to measured formation enthalpies.", "A label such as Br1 counts that element's sites, in the structure's order.", "The formation energy is relative to bcc Li, fcc Ag, Cu's fitted energy and solid Br₂.", "Our list of phases has no other structure of this formula, so none was compared.", "r²SCAN+U+rVV10 can choose the wrong magnetic order, or give one to a crystal that really has none."], "caution": "Some of these results are doubtful; see the notes after them.", "values": {"formation_energy_eV_per_atom": -0.765, "energy_above_hull_meV_per_atom": 49, "band_gap_eV": 0.0, "states_at_fermi_level_per_eV_per_atom": 0.09, "unenhanced_sommerfeld_coefficient_mJ_per_K2_per_mol_of_atoms": 0.21, "density_g_per_cm3": 5.11, "volume_Å3_per_atom": 23.1, "magnetic_order": "antiferromagnetic", "kind_of_order_is_decided_in_this_method": true, "net_moment_μB_per_formula_unit": 0.0, "dimensions_of_bonding": 3, "is_polar": false, "nearest_neighbours_Å": {"Cu–Br": 2.43, "Li–Br": 2.54, "Ag–Br": 2.63}, "neighbours": {"Li": "6 Br (2 at 2.54 and 4 at 2.81 Å) [LiBr₆ octahedron, uneven bonds, angles 78 to 102°]", "Ag": "6 Br (2 at 2.63, 2 at 2.74 and 2 at 3.31 Å) [AgBr₆ octahedron, uneven bonds, angles 64 to 119°; 2 more Br at 3.96 Å]", "Cu": "6 Br (2 at 2.43 and 4 at 2.72 Å) [CuBr₆ octahedron, uneven bonds, angles 80 to 100°]", "Br1": "1 Cu at 2.43 Å, 2 Ag at 2.74 and 3.31 Å and 2 Li at 2.81 Å", "Br2": "1 Li at 2.54 Å, 1 Ag at 2.63 Å and 2 Cu at 2.72 Å"}, "shortest_distances_of_other_pairs_Å": {"Li–Ag": 3.67, "Li–Cu": 3.75}, "lowest_mixture_of_other_formulas": [{"formula": "CuBr2", "space_group": "C2/m", "share_of_atoms": 0.429, "formation_energy_eV_per_atom": -0.451, "structure_is_from": "the Materials Project"}, {"formula": "AgBr", "space_group": "Fm-3m", "share_of_atoms": 0.286, "formation_energy_eV_per_atom": -0.436, "structure_is_from": "the Materials Project"}, {"formula": "LiBr", "space_group": "Fm-3m", "share_of_atoms": 0.286, "formation_energy_eV_per_atom": -1.736, "structure_is_from": "the Materials Project"}], "energy_above_that_mixture_meV_per_atom": 49}, "structure": {"cell": {"a": 8.696, "b": 8.247, "c": 9.017}, "sites": [["Li", "4c", 0.25, 0.25, 0.25], ["Ag", "4e", 0, 0.25, 0.5784], ["Cu", "4a", 0, 0, 0], ["Br", "8h", 0, 0.0359, 0.2673], ["Br", "8i", 0.2019, 0.25, 0.9722]], "relaxed_in": "r²SCAN+U+rVV10 (U = 3 eV on Cu)", "before_relaxation": {"source": "a calculated one from the Alexandria database", "space_group": "Imma", "cell": {"a": 8.126, "b": 8.183, "c": 10.81}, "sites": [["Li", "4c", 0.25, 0.25, 0.25], ["Ag", "4e", 0, 0.25, 0.6365], ["Cu", "4a", 0, 0, 0], ["Br", "8h", 0, 0.0241, 0.2273], ["Br", "8i", 0.2248, 0.25, 0.9999]]}}, "notes_on_the_results": {"notes": ["The states at the Fermi level are averaged over about 0.1 eV. Its bands overlap so little that this average may be what gives it most of them, so they and the Sommerfeld coefficient are only rough.", "The crystal's relaxation moved far from the starting structure.", "Through its 6 Br, Li shares faces with 2 Ag, edges with 2 Li and 4 Cu, and corners with 4 Ag. Through its 6 Br, Ag shares faces with 2 Li, edges with 2 Ag, and corners with 4 Li and 8 Cu. Through its 6 Br, Cu shares edges with 4 Li and 2 Cu, and corners with 8 Ag.", "Occupations of the d shells' natural orbitals, out of 1 for each spin, with U = 3 eV on Cu: Cu, majority 1.00 × 4, 0.99 and minority 1.00 × 4, 0.63.", "The electrons with a U may settle in several states, and this is the lowest that a search found in this cell.", "Any gap is under 0.05 eV, as the valence and conduction bands touch or nearly do. They are at most 0.02 eV apart.", "The crystal comes out as a metal with its U, which suits insulators: a U favours moments, and an order of charges or orbitals that would open a gap can be missed."]}, "run_times": {"relaxation_and_ground_state": ["The learned potential PET-MAD, first guess at the structure, which DFT may not use (14 atoms): 14 s on 4 vCPUs (AMD EPYC).", "r²SCAN+U+rVV10 single point, 7 runs: from 15 s (14 atoms, 4×4×4 k-mesh, light settings) to 1.7 min (28 atoms, 8 k-points, spin-polarised, light settings) on 4 vCPUs (Intel Xeon), summing to 4.1 min.", "r²SCAN+U+rVV10 single point, 29 runs (spin-polarised): from 7 s (14 atoms, 4×4×4 k-mesh, light settings) to 83 s (28 atoms, 128 k-points) on 16 vCPUs (Intel Xeon), summing to 10 min.", "r²SCAN+U+rVV10 search for the lowest filling of the orbitals, 3 runs (spin-polarised, light settings): from 34 s (14 atoms, 2×2×2 k-mesh) to 71 s (28 atoms, 4 k-points) on 4 vCPUs (Intel Xeon), summing to 2.6 min.", "r²SCAN+U+rVV10 relaxation, 5 runs (spin-polarised): from 20 s (14 atoms, 5×5×5 k-mesh, 2 steps) to 2.0 min (28 atoms, 36 k-points, 16 steps) on 16 vCPUs (Intel Xeon), summing to 4.7 min.", "r²SCAN+U+rVV10 single point with band energies, 2 runs (28 atoms, 150 k-points, spin-polarised): 64 s (bands at 24 k-points) and 91 s (bands at 94 k-points) on 16 vCPUs (Intel Xeon).", "Together these used 5.2 vCPU-hours."]}}